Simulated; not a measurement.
{"formula": "BaSi7P10", "space_group": "P1", "property": "doping limits", "method": {"name": "r²SCAN supercells of the charged native defects, at one k-point, corrected for their size, and set against HSE06's band edges", "program": "VASP 6.6.1, with our DFT code for the band edges and the permittivity, and pydefect 0.10.1 for the correction", "known_error": "Where two crystals' limits differed by 0.75 eV or more, the one with the lower value had reached the higher measured carrier density in 26 of 26 p-type pairs, mostly against three oxides, and 36 of 47 n-type ones, and in wide gaps the limits can be too hopeful by 0.7 eV or more."}, "notes": ["The limits are from vacancies of Ba, Si and P; interstitial Ba, Si and P; the antisites P on Ba, P on Si, Ba on P and Si on P. Of the sites of Si and P, only three each were calculated. Net charges are in brackets, with any spin. With its electrons paired, each is taken at its usual charges, or, if it has none, at growing charges of both signs, up to one that is too great for it, and beyond 4 only as far as its ions' full charges lead. Unpaired electrons are tried where one of those states has a level for them. A listed state needn't be the defect's stable one anywhere in the gap, and at a high charge may include carriers that the host traps beside it. The supercell has 54 atoms, and its images lie 9.6 Å apart. There, at one mean-value k-point, away from Γ, VASP relaxed 109 defect structures with PBEsol, and then, with r²SCAN, each defect's best at each charge that it held. A relaxation stops, often at its first step in the second functional, once it is predicted to gain under 4 meV more in the first or 8 meV in the second, and that gain is counted. One that runs out of steps may have up to 50 meV left. The size correction (after Kumagai and Oba) uses a static permittivity of 13.2 to 14.4 by axis.", "A limit is the Fermi level at which the first of these native defects costs nothing, and says nothing of whether a dopant dissolves or is shallow."], "structure": {"cell": {"a": 6.218, "b": 8.157, "c": 8.203, "alpha": 106.8, "beta": 98.75, "gamma": 105.32}, "sites": [["Ba", "1a", -0.002, 0.0011, 0.0004], ["Si", "1a", 0.0407, 0.825, 0.4482], ["Si", "1a", 0.2354, 0.586, 0.0878], ["Si", "1a", 0.4145, 0.2986, 0.7394], ["Si", "1a", 0.4861, 0.6427, 0.5236], ["Si", "1a", 0.5692, 0.0114, 0.3634], ["Si", "1a", 0.6651, 0.3833, 0.1722], ["Si", "1a", 0.9463, 0.4645, 0.6196], ["P", "1a", 0.1008, 0.3566, 0.8182], ["P", "1a", 0.2087, 0.7265, 0.6459], ["P", "1a", 0.2784, 0.092, 0.4575], ["P", "1a", 0.3527, 0.4327, 0.2535], ["P", "1a", 0.4493, 0.8453, 0.0837], ["P", "1a", 0.5436, 0.1678, 0.9136], ["P", "1a", 0.6659, 0.554, 0.7262], ["P", "1a", 0.7554, 0.9069, 0.5576], ["P", "1a", 0.8352, 0.255, 0.3486], ["P", "1a", 0.9178, 0.6393, 0.1659]], "relaxed_in": "r²SCAN", "starting_structure": "a calculated one from the Open Quantum Materials Database"}, "values": {"host_band_gap_eV": 1.38, "p_type_limit_above_valence_band_eV": 0.08, "n_type_limit_below_conduction_band_eV": -0.66, "growth_for_these_limits": "the best for each doping"}, "ground_state": {"method": "r²SCAN", "program": "our DFT code", "energy_above_hull_meV_per_atom": 0, "magnetic_order": "none"}, "notes_on_the_results": {"notes": ["Aligned by the mean electrostatic potential, HSE06's valence-band top lies 0.29 eV below r²SCAN's, and its conduction-band bottom 0.09 eV above r²SCAN's, whose gap is 1.00 eV with the supercell's settings. The chemical potentials are bounded by the crystal's competing phases, calculated in our DFT code with r²SCAN at 0 K. Any lower form of its own formula is ignored.", "p-type limit: 0.08 eV, counted from the valence-band top into the gap. With the Fermi level there, interstitial P (3+) and interstitial Si (2+) cost nothing. By HSE06's edges that is too near the edge to tell whether p-type doping is hindered. This is in the growth that favours p-type doping most, with chemical potentials, counted from the elements at 0 K, of −2.84 eV for Ba, −0.19 eV for Si and −0.25 eV for P, in equilibrium with solid BaSiP₂ from Alexandria. The limit depends on how stable solid BaSiP₂ really is, for which only a predicted structure was used.", "In that growth, with the Fermi level at the valence-band top, the formation energies, in the order in which the donors would pin it, are −0.25 eV for interstitial P (3+), −0.17 eV for interstitial Si (2+), 0.05 eV for interstitial Si (3+, spin 1/2), 0.70 eV for interstitial Si (4+), 0.36 eV for interstitial P (2+, spin 1/2), 0.22 eV for P on Si (+), 2.39 eV for Ba on P (5+), 1.70 eV for Ba on P (3+), 2.29 eV for Ba on P (4+, spin 1/2), 1.76 eV for P on Ba (3+), 1.85 eV for the P vacancy (3+), 0.65 eV for the P vacancy (+), 1.56 eV for P on Ba (2+, spin 1/2), 1.63 eV for the P vacancy (2+, spin 1/2), 1.64 eV for Ba on P (2+, spin 1/2), 1.14 eV for interstitial P (+), 2.39 eV for interstitial Ba (2+), 1.66 eV for P on Ba (+) and 1.99 eV for Ba on P (+). Where a defect costs more at a greater charge, by these energies it never takes that charge with the Fermi level in the gap. For a lower form of the P vacancy (3+) there is only a rough estimate from PBEsol, by which it would pin the Fermi level later. Interstitial P (3+) has 3 P at 2.24 Å.", "n-type limit: −0.66 eV, counted from the conduction-band bottom into the gap, and so inside the band. Only with the Fermi level there would the Si vacancy (4−) and Si on P (−) cost nothing. This is in the growth that favours n-type doping most, with chemical potentials, counted from the elements at 0 K, of −2.86 eV for Ba, 0.00 eV for Si and −0.38 eV for P, in equilibrium with elemental Si.", "In that growth, with the Fermi level at the conduction-band bottom, the formation energies, in the order in which the acceptors would pin it, are 2.65 eV for the Si vacancy (4−), 0.66 eV for Si on P (−), 1.36 eV for the Si vacancy (2−), 2.11 eV for the P vacancy (3−), 1.62 eV for the P vacancy (2−, spin 1/2), 1.69 eV for the Ba vacancy (2−), 1.02 eV for the P vacancy (−), 4.41 eV for interstitial P (3−), 1.89 eV for the Si vacancy (−, spin 1/2), 3.87 eV for interstitial P (2−, spin 1/2), 5.92 eV for Ba on P (3−), 2.23 eV for P on Ba (−), 2.57 eV for the Ba vacancy (−, spin 1/2), 2.69 eV for interstitial P (−) and 4.06 eV for Ba on P (−). Where a defect costs more at a greater charge, by these energies it never takes that charge with the Fermi level in the gap. Around the Si vacancy (4−), its 4 nearest P (at first 2.24 to 2.28 Å away) move by up to 0.2 Å outwards and 0.1 Å inwards.", "The Si vacancy (3−), P on Ba (3−), P on Ba (2−) and Ba on P (2−) are left out, since each doesn't hold that charge here, and gives electrons to the conduction band or to distant atoms. Whether a defect holds a charge was tested only in PBEsol or r²SCAN, so a state that is left out might be held with the Fermi level between r²SCAN's band edge and HSE06's. The n-type limit lies beyond r²SCAN's own band edge, so such a state could pin the Fermi level sooner. A hole or an electron in a wide orbital that is made of a band's own states is taken to move with that band's edge from r²SCAN to HSE06. The formation energies above include that change, which is 0.29 eV for the Ba vacancy (−, spin 1/2), 0.18 eV for interstitial P (3−), 0.09 eV for interstitial P (2−, spin 1/2) and 0.18 eV for Ba on P (3−).", "The remaining notes are on the crystal's structure and ground state.", "At its size, the gap in r²SCAN is typically 20 to 40% too narrow, by our tests, and can be under half the real one."]}, "run_times": {"this_property": ["Our DFT code, r²SCAN single point (18 atoms, 36 k-points): 16 s on 4 vCPUs (AMD EPYC).", "Our DFT code, HSE06 single point with band energies (18 atoms, 45 k-points, bands at 5 k-points): 11 min on 32 vCPUs (AMD EPYC).", "Our DFT code, r²SCAN single point with band energies (18 atoms, 60 k-points, bands at 4 k-points): 9 s on 16 vCPUs (AMD EPYC).", "Our DFT code, r²SCAN DFPT Γ-point phonons, permittivity and Born charges with their ground state (18 atoms, 80 k-points, further k-points of its own for the field's response): 3.5 min on 16 vCPUs (AMD EPYC).", "pydefect, finite-size charge corrections, 143 runs: 2 to 4 s each on 4 vCPUs, summing to 5.7 min.", "Its runs, timed or not, include those on the perfect crystal, and any on an element, but not those behind its hull of competing phases."]}}